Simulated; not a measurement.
{"formula": "BaTiO3", "space_group": "P4mm", "property": "point defect", "of": {"defect": "Zr on Ti's site"}, "method": {"name": "DD-RSH-CAM supercell at one k-point, with the atoms relaxed from where r²SCAN left them after a search in PBEsol, and corrected for its size, with r²SCAN's changes of energy in a larger supercell of 130 atoms", "program": "VASP 6.6.1, with our DFT code for the band gap and the permittivities, and pydefect 0.10.1 for the correction", "known_error": "Only four levels of V to Ni in semiconductors were checked, which were 0.5 eV from measured ones on average and up to 1.2; those tests had no larger supercell, no relaxation in the hybrid and no 4d or 5d guest. This method failed a later check on impurities of many sorts, though it would have passed without the cases in Ge. It missed 6 of 24 measured levels, and we allowed at most a fifth. With each missed one put at a band edge, it was off by 19% of the gap on average, and a guess of mid-gap by 28%. That leaves out 82 more, which it hadn't settled or hadn't been run for. Of the 17 in hosts other than Ge it missed 3, and was off by 14%, against that guess's 25%."}, "notes": ["Charges from +2 to −2 were calculated, in a supercell of 60 atoms whose images lie 9.8 Å apart. There, at one mean-value k-point, away from Γ, VASP relaxed 21 defect structures with PBEsol, and then, with r²SCAN, the best at each charge that the defect held. A relaxation stops, often at its first step in the second functional, once it is predicted to gain under 4 meV more in the first or 8 meV in the second, and that gain is counted. One that runs out of steps may have up to 50 meV left. The size correction (after Kumagai and Oba) uses a static permittivity taken as 21 to over 200 by axis. In our DFT code's perturbation theory with r²SCAN a polar vibration is imaginary, at 129i cm⁻¹, so the crystal has no static permittivity of its own, and that vibration is taken as real and very soft.", "Where Zr has a partly filled d or f shell, its levels are less sure, since its starting structures and spins come from semilocal functionals, and a hybrid too can misplace such a shell.", "An electron that might trap itself beside it wasn't sought. Only the nearest neighbours are listed, so longer bonds may be left out.", "The remaining notes are on the crystal's structure and ground state.", "The gap in r²SCAN is typically 20 to 30% too narrow, by our tests."], "caution": "Some of these results are doubtful; see the notes after them.", "values": {"host_band_gap_eV": 4.34, "stable_charges": null, "transition_levels": [{"charges": "+1/0", "above_valence_band_eV": null, "below_conduction_band_eV": null}]}, "structure": {"cell": {"a": 3.972, "c": 4.113}, "sites": [["Ba", "1a", 0, 0, 0], ["Ti", "1b", 0.5, 0.5, 0.4819], ["O", "1b", 0.5, 0.5, 0.0391], ["O", "2c", 0.5, 0, 0.5222]], "relaxed_in": "r²SCAN", "starting_structure": "a measured one from the Crystallography Open Database"}, "ground_state": {"method": "r²SCAN", "program": "our DFT code", "energy_above_hull_meV_per_atom": 0, "magnetic_order": "none"}, "notes_on_the_results": {"notes": ["By its imaginary polar vibration the perfect crystal would distort at 0 K, and these numbers are for the undistorted form.", "VASP then relaxed the perfect cell and three of the defect's structures in DD-RSH-CAM, on the same lattice. The perfect cell's atoms moved by up to 0.03 Å, which gained 0.13 eV, and the defect's structures were given the same moves beforehand. The valence-band top is the perfect cell's highest level, moved by r²SCAN's step from its k-point to the true top. The gap of 4.34 eV is DD-RSH-CAM's by our DFT code on r²SCAN's structure, plus the 0.06 eV by which relaxing widened it at the cell's k-point. DD-RSH-CAM's share of exact exchange falls from 100% at short range to 18% at long range, which is the inverse of the crystal's electronic permittivity, and is half way between at 0.3 Å. Where a band edge is made of d levels whose shell isn't full, DD-RSH-CAM's gap can be far too wide: by 1 to 3 eV in the monoxides from MnO to NiO (Liu et al., 2020, J. Phys.: Condens. Matter 32, 015502). In our tests it is 0.7 eV too wide in TiO₂, whose shell is empty, and in LiCoO₂, whose cobalt has no moment, it is 6.5 eV where HSE06 gives 4.2.", "The study in r²SCAN has these doubts. A hole traps itself beside it by 0.25 eV, and in the perfect crystal by perhaps 0.20 eV, so the defect hardly binds it, and the energy and levels at a charge of +1 aren't counted. The hybrid started only from its structures, so a level beside a charge of +1 isn't settled here either.", "With r²SCAN, VASP also relaxed the states that are stable or nearly so in a larger supercell, of 130 atoms whose images lie 12.6 Å apart, and corrected them likewise. That changed their energies by −0.08 eV at +1 and −0.01 eV at 0. DD-RSH-CAM wasn't run in that cell, and its energies at those charges are given the same changes.", "As the Fermi level rises through the gap, the defect's charge seems to go from +1 to 0. (+1/0) isn't settled, and came out 0.96 eV above the valence-band top and 3.37 eV below the conduction-band bottom. No negative state was found to be stable in the gap.", "Counting from the valence-band top, the study from r²SCAN's energies, in HSE06's gap of 3.3 eV, has (+1/0) at 0.25 eV. That puts (+1/0) 3.06 eV below HSE06's conduction-band bottom. That study's energy at a charge of +1 isn't plain r²SCAN's, whose self-interaction tends to spread a carrier. The trapped hole's energy is taken from its orbital, as calculated in the same structure without that carrier. Not all of that study's levels are settled.", "At a charge of 0, it has 6 O at 2.01 to 2.22 Å, where Ti had 6 O at 1.78 to 2.33 Å. At a charge of +1, with one unpaired electron and 70% of the atoms' spin on one O, it has 6 O at 2.02 to 2.21 Å, where Ti had 6 O at 1.78 to 2.33 Å.", "At a charge of +2 it can rearrange, but the best such structure that was found misses being stable by 0.17 eV where it comes nearest: it has 6 O at 1.95 to 2.24 Å, where Ti had 6 O at 1.78 to 2.33 Å, and lies 0.3 Å off the site, and one O atom has moved 1.3 Å off its site, and two O have formed a bond of 1.46 Å.", "The defect's own relaxation in DD-RSH-CAM gained 0.08 eV at +2, 0.12 eV at +1 and 0.02 eV at 0.", "The following capture's numbers are only for information, and aren't settled, since its level isn't. At a charge of +1 the defect can capture an electron from the conduction-band bottom, which frees 3.37 eV. The atoms then move, by 2.1 amu^½ Å in mass-weighted distance, and give 1.09 eV to phonons, so the emission peaks at 2.28 eV. Of that relaxation, 0.30 eV is the correction for the cell's size, mostly for the ions' polarisation beyond it. The motion and its forces are only those within the cell. By the forces that set off that motion, the phonons' mean energy is 58 meV, and so the Huang–Rhys factor is 19. That makes the band 0.59 eV wide at half its height in the cold, and 0.66 eV at 300 K. The two states' parabolas cross 1.2 eV up, which is the classical barrier to capture without light. Any error in DD-RSH-CAM's gap passes into these energies.", "Another form of this crystal is 2 meV per atom lower, so this one may be unstable to a distortion that this supercell can't hold.", "This defect has settled charges or levels only in r²SCAN, so no other functional confirms them."]}, "run_times": {"this_property": ["Our DFT code, r²SCAN DFPT permittivity and Born charges with their ground state (5 atoms, 250 k-points, further k-points of its own for the field's response): 17 s on 4 vCPUs (Intel Xeon).", "Our DFT code, RPA@r²SCAN dielectric matrix at one q-point with its ground state (5 atoms, 8 k-points, 582 empty bands, 150 eV screening cutoff): 5 s on 4 vCPUs (AMD EPYC).", "Our DFT code, DD-RSH-CAM single point (5 atoms, 128 k-points): 12 s on 16 vCPUs (AMD EPYC).", "Our DFT code, r²SCAN single point (5 atoms, 128 k-points): 5 s on 4 vCPUs (AMD EPYC).", "Our DFT code, HSE06 single point (5 atoms, 128 k-points): 11 s on 16 vCPUs (AMD EPYC).", "Our DFT code, r²SCAN single point with band energies (5 atoms, 250 k-points, bands at 4 k-points): 5 s on 4 vCPUs (AMD EPYC).", "Our DFT code, r²SCAN DFPT Γ-point phonons, permittivity and Born charges with their ground state (5 atoms, 250 k-points, further k-points of its own for the field's response): 31 s on 4 vCPUs (Intel Xeon).", "pydefect, finite-size charge corrections, 28 runs: 2 to 8 s each on 4 vCPUs, summing to 69 s.", "Its runs, timed or not, include those on the perfect crystal, and the semilocal search for the defect's structures."]}}